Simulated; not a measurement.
{"formula": "Lu3O2F5", "space_group": "Pnma", "property": "band gap", "method": {"name": "HSE06, without phonons or spin–orbit coupling, but for the values that name the coupling", "program": "dft"}, "notes": ["The change that spin–orbit coupling makes to the gap is from HSE06 made self-consistent with it."], "structure": {"cell": {"a": 5.527, "b": 16.869, "c": 5.255}, "sites": [["Lu", "4c", 0.2376, 0.25, 0.0435], ["Lu", "8d", 0.1732, 0.0973, 0.461], ["O", "8d", 0.0381, 0.6685, 0.7982], ["F", "4c", 0.1104, 0.25, 0.6421], ["F", "8d", 0.118, 0.5138, 0.7146], ["F", "8d", 0.1647, 0.6256, 0.3258]], "relaxed_in": "r²SCAN", "starting_structure": "a calculated one from the Materials Project"}, "values": {"band_gap_eV": 7.29, "gap_type": "direct", "valence_top_at": "Γ", "conduction_bottom_at": "Γ", "least_direct_gap_eV": 7.29, "band_gap_with_spin_orbit_eV": 7.28, "least_direct_gap_with_spin_orbit_eV": 7.28}, "ground_state": {"method": "r²SCAN", "program": "dft", "energy_above_hull_meV_per_atom": 0, "band_gap_eV": 6.07, "magnetic_order": "none"}, "notes_on_the_results": {"on_the_method": {"known_error": "In our tests on 19 crystals other than halides to which it gave over 6 eV, HSE06 missed the measured gap, mostly an edge of absorption, by 0.65 eV on average, and was usually too narrow."}}, "run_times": {"this_property": ["HSE06 single point with band energies (40 atoms, 12 k-points, bands at 6 k-points): 68 s on 16 vCPUs (Intel Xeon).", "r²SCAN+SOC single point with band energies (40 atoms, 12 k-points, with a search for the band edges over many further k-points): 35 s on 16 vCPUs (Intel Xeon).", "HSE06+SOC single point (40 atoms, 12 k-points): 4.0 min on 32 vCPUs (Intel Xeon).", "Together these used 2.6 vCPU-hours."]}}